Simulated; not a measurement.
{"material": "amorphous SiO₂/largely crystalline HfO₂ with an oxide layer of 75% Ce and 25% Ac", "family": "dipole layers between amorphous silica and largely crystalline hafnia", "design": {"dopant": "Ac", "codopant": "Ce", "share": 75}, "added_cations_1e14_per_cm2": {"Ac": 1.81, "Ce": 5.44}, "method": "Learned potentials made this structure. NEP89 quenched the two films, and PET-MAD relaxed them, and then, with every mass set to 25 u, melted the middle of the stack at 5000 K, held it at 3200 K for 4.5 ps, cooled it to 1400 K in 9 ps and then to 100 K, and relaxed it. r²SCAN at 500 eV (PAW, Γ point, dipole correction) then relaxed it for up to 12 steps, towards 0.12 eV/Å. Atoms tagged 0 stayed where the potentials put them, and those tagged 2 moved as one body. The undoped stacks' and crystalline oxides' values were calculated beforehand in the DFT code, with the same PAW files. A threshold shift is the vacuum step of a blank, which is the same stack with a layer of HfO₂, less this stack's.", "check_against_measurements": "This method missed its check: for six elements, differences between mean shifts were 0.32 V off, where 0.25 was allowed and predicting no change gives 0.44. That supports a large change's direction, and not its size. The other quantities are unchecked. No measured shift was compared for Ac. No measured shift was compared for Ce.", "limits": "There is no silicon channel, gate metal or fixed charge, and the layer was put at the interface by hand. The potentials have no explicit long-range electrostatics. PET-MAD's energies favour large dipoles more than r²SCAN's do, so it probably exaggerates differences between layers. The slab's free faces can set its gap. The melt's height is fixed by an assumed volume for each oxide, which the added thickness mostly repeats.", "note": "This is one small glass. Its step scatters from glass to glass by 0.6 to 1.2 V, depending on the layer, so only the mean of many is a prediction. A state's shares are as the DFT code divides it among the atoms, and another division would give other shares.", "zero_of_the_shifts": "The blank only adds HfO₂ to HfO₂, which should shift nothing, yet its vacuum step lies 0.26 ± 0.05 V from that of the stack with no layer, for an unknown cause. So the zero of these shifts is unsure by about that much, and those from the blank were mostly more negative than the measured ones.", "threshold_shift_of_all_cells_V": {"mean": -0.595, "standard_error": 0.069, "cells": 121, "mean_from_the_stack_with_no_layer": -0.328}, "r2SCAN": {"vacuum_step_hafnia_less_silica_eV": -1.544, "slab_gap_eV": 1.8, "highest_filled_state_shares": {"O": 0.95, "Si": 0.0, "Hf": 0.05, "Ac": 0.0, "Ce": 0.0}, "lowest_empty_state_shares": {"O": 0.04, "Si": 0.0, "Hf": 0.0, "Ac": 0.0, "Ce": 0.96}, "threshold_shift_V": 0.49, "largest_force_left_eV_per_angstrom": 0.518, "dopants": {"Ac": {"effective_coordination_number": 6.65, "oxygen_bond_angstrom": 2.601, "share_of_its_oxygens_on_Si": 0.46, "share_of_its_oxygens_on_Hf": 0.62}, "Ce": {"effective_coordination_number": 5.22, "oxygen_bond_angstrom": 2.229, "share_of_its_oxygens_on_Si": 0.64, "share_of_its_oxygens_on_Hf": 0.28}}, "Si_O_Si_bridges": 38, "oxygens_on_one_Si": 20, "O_O_bonds": 0}, "structure_from_the_learned_potentials": {"cell_angstrom": [10.5, 10.5, 30.0], "elements": "O Si O O O Si Si Si Si O O Si O O Si O O Si O O O Si O O O O O Si Si Si O O O O O Si O Si O Si O O O Si Si O O O Si Si O O Si O Si O O O O O O Si O O Si O O O O O O Si Hf O O Hf O Hf O Hf O O Hf O Hf O O O O O Hf Hf Hf O O Hf O O O Hf O Hf O Hf O O O O Hf Hf Hf Hf O Hf O O O Hf O O O O O Hf O Hf O O O O Hf O O O O Hf O O O O O Hf O O Ac O O Ce Ce O Ce O O O O O Ce O O O Ce Ce O O O O Ac", "tags": "00010110100001111010110111100011010001011100000110011110100001100101011122221121112222111111222122112222111122111222211221212211111221112122221111111111111111111111111", "positions_angstrom": [[9.705, 2.914, 5.572], [5.353, 4.503, 6.983], [2.316, 9.972, 6.097], [4.029, 1.727, 9.848], [0.91, 6.389, 7.912], [0.123, 3.952, 15.71], [5.72, 0.17, 11.912], [0.956, 6.766, 6.313], [6.861, 1.354, 16.851], [6.154, 0.969, 8.178], [7.594, 1.298, 6.01], [10.492, 2.656, 8.722], [0.578, 3.699, 7.627], [8.309, 8.476, 10.678], [3.427, 1.908, 11.345], [1.816, 7.292, 10.319], [2.072, 9.898, 10.447], [9.18, 1.547, 6.348], [6.844, 1.354, 12.052], [6.654, 5.392, 6.603], [1.896, 1.688, 11.868], [1.897, 8.53, 11.326], [1.204, 1.643, 9.1], [5.985, 9.323, 12.742], [7.364, 1.348, 18.455], [2.97, 8.464, 12.528], [6.596, 6.286, 10.379], [7.882, 5.614, 7.609], [3.874, 9.891, 6.633], [2.011, 6.292, 9.098], [9.255, 6.13, 10.545], [4.041, 5.965, 11.787], [5.508, 2.968, 6.466], [6.906, 6.182, 14.37], [10.183, 0.298, 5.999], [0.75, 9.684, 6.562], [4.953, 0.424, 5.931], [8.058, 7.032, 9.948], [9.308, 1.839, 7.947], [2.907, 4.865, 11.423], [10.027, 10.448, 10.489], [3.664, 3.464, 11.691], [0.666, 5.363, 5.49], [6.073, 1.426, 6.613], [3.725, 6.947, 6.796], [9.153, 5.271, 6.764], [5.13, 4.514, 8.604], [2.308, 4.889, 9.861], [6.827, 2.973, 12.298], [10.303, 4.247, 6.306], [4.221, 5.457, 6.338], [10.019, 3.312, 10.106], [0.893, 0.09, 9.555], [0.367, 7.97, 14.678], [6.329, 4.734, 9.734], [3.804, 10.355, 8.197], [8.276, 3.616, 12.634], [2.442, 7.147, 5.86], [4.506, 8.368, 6.558], [0.769, 9.697, 8.195], [0.193, 8.203, 6.096], [9.923, 9.315, 14.423], [0.526, 0.028, 14.594], [7.91, 7.113, 8.259], [4.909, 0.551, 9.147], [0.371, 8.446, 11.885], [7.689, 4.542, 8.83], [5.561, 10.19, 10.347], [3.37, 6.848, 8.392], [5.805, 2.581, 16.587], [4.311, 0.921, 12.311], [9.52, 9.248, 11.491], [0.804, 6.512, 24.071], [0.796, 2.51, 22.503], [0.804, 5.035, 22.688], [4.302, 1.258, 24.084], [9.553, 8.86, 20.895], [2.632, 10.112, 19.095], [2.554, 5.361, 24.504], [0.702, 2.458, 20.412], [5.995, 3.36, 13.643], [3.091, 3.16, 15.032], [6.052, 3.921, 22.977], [6.054, 0.11, 24.51], [0.801, 1.255, 24.083], [7.8, 10.288, 22.689], [5.935, 3.671, 20.685], [4.074, 3.61, 18.728], [2.573, 8.911, 20.826], [1.027, 5.274, 16.066], [5.84, 4.898, 18.865], [4.31, 2.277, 20.369], [7.803, 6.511, 24.074], [4.299, 7.759, 22.496], [0.802, 10.29, 22.682], [9.573, 5.104, 18.496], [2.551, 2.552, 24.458], [7.798, 2.511, 22.498], [1.94, 0.794, 17.651], [0.604, 7.114, 16.579], [6.055, 7.801, 24.451], [7.802, 1.26, 24.082], [4.303, 10.286, 22.695], [2.552, 3.92, 22.982], [9.532, 3.614, 20.932], [2.262, 8.245, 16.602], [9.392, 6.439, 20.042], [4.149, 6.133, 18.804], [6.052, 9.173, 22.979], [9.551, 9.176, 22.968], [6.038, 10.221, 19.133], [2.487, 5.044, 19.283], [7.505, 8.814, 18.695], [4.303, 6.506, 24.079], [2.546, 7.804, 24.449], [9.545, 2.556, 24.46], [7.798, 7.761, 22.489], [0.72, 7.723, 20.279], [6.124, 1.16, 20.607], [9.553, 5.366, 24.502], [4.302, 5.035, 22.688], [7.847, 4.087, 18.974], [9.553, 7.806, 24.439], [4.325, 7.527, 20.348], [4.299, 2.507, 22.498], [2.551, 9.172, 22.974], [6.151, 10.376, 16.891], [2.575, 3.702, 20.849], [1.577, 4.934, 12.338], [6.032, 8.92, 20.856], [7.877, 7.771, 20.372], [9.554, 0.112, 24.499], [6.053, 5.36, 24.502], [9.668, 1.405, 19.704], [4.355, 8.923, 18.877], [7.857, 2.46, 20.257], [2.548, 0.109, 24.502], [2.478, 6.446, 20.679], [7.802, 5.038, 22.686], [0.805, 7.76, 22.485], [6.049, 2.552, 24.453], [9.55, 3.923, 22.983], [4.661, 7.875, 14.776], [0.008, 3.697, 14.111], [10.011, 0.631, 17.26], [8.139, 1.647, 15.947], [9.243, 6.735, 17.276], [7.108, 4.216, 15.236], [1.656, 2.035, 13.975], [6.438, 5.485, 17.053], [5.314, 7.262, 12.88], [3.18, 0.579, 15.098], [0.787, 2.54, 16.194], [1.016, 6.36, 18.578], [4.356, 0.952, 18.758], [2.388, 1.183, 20.398], [3.527, 2.067, 16.723], [9.223, 4.186, 16.525], [0.852, 9.099, 18.823], [0.751, 3.822, 18.868], [10.042, 4.554, 11.78], [2.742, 9.031, 14.76], [8.951, 9.284, 15.725], [6.268, 3.671, 10.92], [6.256, 6.45, 20.104], [9.039, 9.532, 13.04], [6.967, 7.903, 16.316]]}, "structure_after_r2SCAN": {"cell_angstrom": [10.5, 10.5, 30.0], "elements": "O Si O O O Si Si Si Si O O Si O O Si O O Si O O O Si O O O O O Si Si Si O O O O O Si O Si O Si O O O Si Si O O O Si Si O O Si O Si O O O O O O Si O O Si O O O O O O Si Hf O O Hf O Hf O Hf O O Hf O Hf O O O O O Hf Hf Hf O O Hf O O O Hf O Hf O Hf O O O O Hf Hf Hf Hf O Hf O O O Hf O O O O O Hf O Hf O O O O Hf O O O O Hf O O O O O Hf O O Ac O O Ce Ce O Ce O O O O O Ce O O O Ce Ce O O O O Ac", "tags": "00010110100001111010110111100011010001011100000110011110100001100101011122221121112222111111222122112222111122111222211221212211111221112122221111111111111111111111111", "positions_angstrom": [[9.705, 2.914, 5.572], [5.353, 4.503, 6.983], [2.316, 9.972, 6.097], [3.996, 1.657, 9.918], [0.91, 6.389, 7.912], [-0.314, 4.895, 15.471], [5.629, 0.113, 11.929], [0.956, 6.766, 6.313], [6.037, 1.896, 16.612], [6.154, 0.969, 8.178], [7.594, 1.298, 6.01], [10.492, 2.656, 8.722], [0.578, 3.699, 7.627], [8.067, 8.64, 10.6], [3.32, 1.747, 11.401], [1.694, 7.212, 10.36], [1.937, 9.842, 10.449], [9.18, 1.547, 6.348], [6.631, 1.374, 12.095], [6.654, 5.392, 6.603], [1.795, 1.536, 11.91], [1.628, 8.498, 11.315], [1.204, 1.643, 9.1], [5.921, 9.3, 12.798], [6.614, 1.823, 18.165], [2.647, 8.454, 12.563], [6.506, 6.319, 10.318], [7.882, 5.614, 7.609], [3.874, 9.891, 6.633], [2.011, 6.292, 9.098], [9.153, 6.36, 10.479], [3.813, 5.873, 11.776], [5.508, 2.968, 6.466], [6.323, 6.529, 14.169], [10.183, 0.298, 5.999], [0.75, 9.684, 6.562], [4.953, 0.424, 5.931], [7.899, 7.173, 9.908], [9.308, 1.839, 7.947], [2.814, 4.694, 11.329], [9.908, 10.535, 10.352], [3.562, 3.317, 11.74], [0.666, 5.363, 5.49], [6.073, 1.426, 6.613], [3.725, 6.947, 6.796], [9.153, 5.271, 6.764], [5.13, 4.514, 8.604], [2.344, 4.843, 9.758], [6.724, 2.99, 12.252], [10.303, 4.247, 6.306], [4.221, 5.457, 6.338], [10.039, 3.379, 10.07], [0.834, 0.106, 9.528], [0.204, 8.865, 14.572], [6.312, 4.758, 9.707], [3.804, 10.355, 8.197], [8.278, 3.38, 12.429], [2.442, 7.147, 5.86], [4.506, 8.368, 6.558], [0.769, 9.697, 8.195], [0.193, 8.203, 6.096], [9.603, 10.069, 14.272], [-0.176, 1.02, 14.396], [7.91, 7.113, 8.259], [4.909, 0.551, 9.147], [0.073, 8.478, 11.768], [7.689, 4.542, 8.83], [5.538, 10.159, 10.352], [3.37, 6.848, 8.392], [5.076, 3.233, 16.535], [4.162, 0.714, 12.353], [9.307, 9.406, 11.366], [-0.039, 7.063, 23.758], [-0.048, 3.061, 22.19], [-0.04, 5.586, 22.374], [3.458, 1.809, 23.77], [8.725, 9.427, 20.575], [1.802, 10.555, 18.6], [1.71, 5.912, 24.19], [-0.091, 2.998, 20.116], [5.905, 3.627, 13.499], [2.745, 3.83, 14.735], [5.208, 4.472, 22.664], [5.21, 0.661, 24.196], [-0.043, 1.806, 23.77], [6.956, 10.84, 22.376], [5.126, 4.204, 20.356], [3.253, 4.148, 18.454], [1.66, 9.491, 20.439], [0.344, 6.3, 15.929], [5.051, 5.442, 18.594], [3.472, 2.775, 20.057], [6.959, 7.062, 23.76], [3.455, 8.31, 22.182], [-0.042, 10.841, 22.368], [8.83, 5.709, 18.216], [1.707, 3.103, 24.144], [6.954, 3.062, 22.184], [1.15, 1.398, 17.283], [-0.116, 8.194, 16.624], [5.211, 8.352, 24.138], [6.958, 1.811, 23.768], [3.46, 10.837, 22.381], [1.708, 4.47, 22.668], [8.701, 4.161, 20.626], [1.776, 9.146, 16.634], [8.554, 6.981, 19.794], [3.347, 6.659, 18.524], [5.208, 9.724, 22.666], [8.708, 9.727, 22.654], [5.222, 10.744, 18.837], [1.684, 5.608, 19.035], [6.636, 9.296, 18.385], [3.459, 7.057, 23.765], [1.702, 8.355, 24.135], [8.701, 3.106, 24.146], [6.954, 8.312, 22.175], [-0.111, 8.28, 20.022], [5.287, 1.698, 20.29], [8.71, 5.917, 24.188], [3.458, 5.586, 22.375], [7.082, 4.604, 18.615], [8.709, 8.357, 24.125], [3.53, 8.055, 20.052], [3.455, 3.058, 22.185], [1.707, 9.723, 22.66], [5.325, 10.94, 16.548], [1.755, 4.228, 20.559], [1.414, 4.615, 12.137], [5.218, 9.466, 20.562], [7.05, 8.312, 20.075], [8.71, 0.662, 24.186], [5.209, 5.911, 24.188], [8.888, 1.985, 19.364], [3.572, 9.447, 18.613], [7.07, 3.006, 19.936], [1.704, 0.66, 24.189], [1.702, 6.989, 20.442], [6.958, 5.589, 22.373], [-0.039, 8.311, 22.172], [5.206, 3.103, 24.139], [8.707, 4.474, 22.669], [4.166, 8.341, 14.781], [-0.454, 4.716, 13.882], [9.323, 1.728, 16.794], [7.239, 2.287, 15.618], [8.526, 7.353, 17.019], [6.526, 4.636, 15.24], [1.297, 2.778, 13.651], [5.749, 6.074, 16.824], [4.762, 7.424, 12.884], [2.593, 1.248, 14.879], [0.47, 3.514, 15.912], [0.21, 6.94, 18.404], [3.537, 1.454, 18.436], [1.536, 1.707, 19.954], [2.787, 2.739, 16.525], [8.732, 4.728, 16.279], [-0.05, 9.496, 18.343], [-0.034, 4.385, 18.584], [9.722, 4.745, 11.654], [2.439, 9.615, 14.688], [8.695, 9.847, 15.64], [6.196, 3.695, 10.874], [5.435, 6.975, 19.845], [8.822, 9.929, 12.838], [6.466, 8.515, 16.013]]}, "run_times": ["melt and quench of 2 cells with the learned potential PET-MAD, 64 runs (167 atoms): 2,176 to 5,663 s each on 4 vCPUs (AMD EPYC, Intel Xeon).", "r²SCAN relaxation, 126 runs (167 atoms): 623 to 8,731 s each on 16 vCPUs (AMD EPYC, Intel Xeon).", "HSE06 single point, 4 runs (167 atoms): 1,169 to 1,828 s each on 16 vCPUs (AMD EPYC, Intel Xeon).", "r²SCAN relaxation, with no result as it passed its time limit: 21,604 s on 16 vCPUs (Intel Xeon)."]}